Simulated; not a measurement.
{"formula": "Ba4SrSb3O12", "space_group": "Im-3m", "property": "Mössbauer parameters", "of": {"nucleus": "121Sb"}, "method": {"name": "r²SCAN", "program": "dft", "known_error": "In our tests its isomer shifts missed 16 measured ones by 0.5 mm/s on average, and its quadrupole couplings missed 83 measured ones of various elements, three of them Sb's, by 10% in the median."}, "notes": ["The parameters are for atoms at rest. Velocities are for the γ ray of 37.13 keV. The coupling is eQVzz, for the ground level's tabulated quadrupole moment Q of −543 mb (Stone, IAEA, INDC(NDS)-0833, 2021).", "The isomer shift is against InSb, from the density at the nucleus by a straight line that is fitted to the measured shifts of 16 sites. In our tests that line put InSb itself at +0.47 mm/s, and not at zero. How well it ranks similar crystals hasn't been tested.", "Spin–orbit coupling is left out, which can move the gradients at and beside Sb. In our tests it moved some heavy elements' by next to nothing, and Bi's in Bi₂Se₃ by over half."], "caution": "The crystal's structure or ground state is in some doubt; see the notes after the results.", "values": {"sites": {"Sb": {"isomer_shift_mm_per_s": 3.6, "quadrupole_coupling_mm_per_s": 12.47, "Vzz_1e21_V_per_m2": -28.4, "asymmetry": 0, "Vzz_axis": "along ⟨100⟩ (towards a neighbouring O)"}}}, "structure": {"cell": {"a": 8.497}, "sites": [["Ba", "8c", 0.25, 0.25, 0.25], ["Sr", "2a", 0, 0, 0], ["Sb", "6b", 0, 0.5, 0.5], ["O", "12d", 0.25, 0, 0.5], ["O", "12e", 0.2731, 0, 0]], "relaxed_in": "r²SCAN", "starting_structure": "a calculated one from the Alexandria database"}, "ground_state": {"method": "r²SCAN", "program": "dft", "energy_above_hull_meV_per_atom": 66, "magnetic_order": "none"}, "notes_on_the_results": {"notes": ["By Löwdin's projections, Sb's valence shell holds 1.13 s and 1.77 p electrons, of which the p orbital along the axis of Vzz holds 0.60 electrons, and the two across it 0.58 each on average. These counts move charge from anions to cations, so they compare only between sites with like neighbours, and to about 0.03 electron. In our tests an imbalance of under 0.2 electron followed the gradient poorly. In a few test crystals an s electron was worth about −19 mm/s of shift, and a p electron +1.", "The remaining notes are on the crystal's structure and ground state.", "The ground state's Fermi level lies about 1.2 eV above a gap of about 2.2 eV, with 1 electron between them for every 20 atoms.", "By the formula's charges, its Sb has a partly filled s shell, so in the real crystal those ions may split into two valences and open a gap. In our tests BaBiO₃, SrBiO₃ and BiO₂ were metals with one Bi site, but had gaps in lower forms with two."]}, "run_times": {"this_property": ["r²SCAN single point with electric field gradients (20 atoms, 9×9×9 k-mesh): 10 s on 16 vCPUs (Intel Xeon).", "r²SCAN single point with electric field gradients (20 atoms, 7×7×7 k-mesh): 19 s on 4 vCPUs (Intel Xeon).", "r²SCAN single point (20 atoms, 7×7×7 k-mesh): 29 s on 4 vCPUs (Intel Xeon).", "Together these used 5.9 vCPU-minutes."]}}